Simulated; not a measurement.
{"formula": "Pt3Zn", "space_group": "Pm-3m", "property": "phonon-limited electrical resistivity", "method": {"name": "Harmonic phonons and their coupling to the electrons by linear response in PBEsol, with spin–orbit coupling, and then the Boltzmann equation, whose result our own script scales to the converged plasma energy", "program": "dft", "known_error": "In our tests on 16 heavy metals it gave 0.6 to 1.3 times the measured resistivities, and typically 0.85 times."}, "notes": ["The mesh of phonons stands for a supercell 12 Å wide. The electrons' smearing of 0.4 eV, with which the phonons were calculated, can hide a weak charge-density wave. For the sums over the Fermi surface, the phonons and their coupling were interpolated onto a much denser mesh.", "The wire is a square one along an edge of the cubic cell, whose walls scatter every electron diffusely. Wires in other directions may differ: in our two tests on cubic metals, they gave up to 7% more in NiAl, and about twice as much in ReO₃.", "In our tests on 19 superconductors, which were without spin–orbit coupling, λ in PBEsol missed the value inferred from experiment by a factor of 1.4 on average.", "It's in PBEsol since the DFT code's linear response in r²SCAN doesn't take spin–orbit coupling."], "caution": "Some of these results are doubtful; see the notes after them.", "values": {"resistivity_300K_microohm_cm": 25, "resistivity_rise_300K_percent_per_K": 0.35, "resistivity_77K_microohm_cm": 4.9, "resistivity_of_8nm_wire_along_best_of_three_axes_300K_microohm_cm": 34, "current_weighted_mean_free_path_300K_nm": 3.5, "drude_lifetime_300K_fs": 7.2, "electronic_thermal_conductivity_by_wiedemann_franz_300K_W_per_m_K": 29, "plasma_energy_eV": 5.2, "root_mean_square_fermi_speed_1e6_m_per_s": 0.35, "states_of_both_spins_at_fermi_level_per_eV_per_atom": 1.23, "electron_phonon_coupling_lambda": 0.6, "transport_electron_phonon_coupling": 0.64, "phonon_energy_below_which_half_of_the_transport_coupling_lies_meV": 12, "phonon_energy_below_which_half_of_the_resistivity_at_77K_lies_meV": 11}, "structure": {"cell": {"a": 3.895}, "sites": [["Pt", "3c", 0, 0.5, 0.5], ["Zn", "1a", 0, 0, 0]], "relaxed_in": "r²SCAN", "starting_structure": "a measured one from the Crystallography Open Database"}, "ground_state": {"method": "r²SCAN", "program": "dft", "energy_above_hull_meV_per_atom": 0, "magnetic_order": "none"}, "notes_on_the_results": {"notes": ["A separate calculation in r²SCAN, without spin–orbit coupling, gave 15 μΩ cm at 300 K, so either value may be well off.", "The values aren't for the structure given, but for the one to which it relaxes again in PBEsol without spin–orbit coupling, where its volume is 1.6% smaller.", "The density of states is averaged over much less than 0.1 eV, and a mean over that range differs from it.", "In μΩ cm, the resistivity is 1207 times the transport coupling, λ_tr, over the square of the plasma energy in eV, times 0.98 for how fully 300 K excites the phonons, and times 0.90 for the rest: the current favours the states that scatter least, and the bands change within kT of the Fermi level. The rise with temperature and the value at 77 K are by Ziman's formula, which at 77 K lay 10 to 80% above the full Boltzmann equation in our tests.", "The mean free path isn't scaled to the converged plasma energy, and its convergence with the mesh for the Fermi surface wasn't checked. With an eighth of the points on the mesh for the Fermi surface, the resistivity comes out 4% lower, and the wire's differs by 1%. The full mesh's density of states is within 3% of the converged one. The phonons' own mesh wasn't refined. The phonons were calculated directly at none of the wavevectors that would double the primitive cell, so an instability there could be missed.", "The Fermi level lies on a narrow peak, where the density of states is 49% above its mean over about 0.2 eV either way. The smeared phonons don't feel that peak, and scattering would wash it out, so λ may be too high. Spin fluctuations are left out, and if they are strong here they would add to the resistivity."]}, "run_times": {"this_property": ["PBEsol single point (4 atoms, 128 k-points): 5 s on 4 vCPUs (AMD EPYC).", "PBEsol relaxation, 2 runs (4 atoms): 8 s (686 k-points, 5 steps) and 12 s (3,456 k-points, 4 steps) on 4 vCPUs (AMD EPYC).", "PBEsol+SOC DFPT electron–phonon coupling with its ground state, Boltzmann resistivity and Eliashberg equations (4 atoms, 9×9×9 k-mesh, 3×3×3 q-mesh, 26×26×26 fine k- and q-mesh): 11 min on 60 vCPUs (AMD EPYC).", "Together these used 11 vCPU-hours."]}}